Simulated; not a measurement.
{"formula": "KNp2Se6", "space_group": "Immm", "property": "plasma frequency and Fermi velocity", "method": {"name": "r²SCAN+rVV10", "program": "The DFT code and BoltzTraP2 26.3.1", "known_error": "In our tests on 28 metals, its plasma frequencies missed the measured ones by 13% in the median and were mostly too high, most of all in the magnets Fe and FeSn, at 1.7 and 2.6 times the measured."}, "notes": ["BoltzTraP2 interpolated the bands from 676 irreducible k-points. The sums over the Fermi surface are at 300 K, without spin–orbit coupling. The plasma frequency is Drude's, unscreened. All electrons are taken to have one mean free path λ, which isn't calculated. Correlations that make electrons heavier are left out.", "In reality an actinide's 5f bands are much changed by spin–orbit coupling and by correlation, which are left out, so these figures are only a rough guide wherever those bands reach the Fermi level.", "These are the figures of the magnetic order that is given, and can change much with that order.", "The remaining notes are on the crystal's structure and ground state.", "A partly filled 5f shell has several states in r²SCAN, and a calculation can end in one that is up to 0.1 eV per atom above the lowest, with another gap and another ranking of the magnetic orders.", "The ground state's moments on neptunium are the spins alone, without the orbital moments that spin–orbit coupling brings. The real moments on neptunium, and their order, may be quite different, or they may vanish.", "r²SCAN puts the filled 5f levels of neptunium too high and the empty ones too low, which can close a gap, and then makes its magnetic order unreliable.", "r²SCAN+rVV10 can give a metal moments that are too large, or that the real one lacks, and can choose the wrong order."], "caution": "Some of these results are doubtful; see the notes after them.", "values": {"plasma_frequency_eV": 0.88, "rms_fermi_velocity_1e5_m_per_s": 1.53, "resistivity_times_mean_free_path_1e-16_ohm_m2": 108, "lowest_plasma_frequency_eV": 0.14, "highest_plasma_frequency_eV": 1.42, "resistivity_times_mean_free_path_along_best_axis_1e-16_ohm_m2": 42.3, "resistivity_times_mean_free_path_along_worst_axis_1e-16_ohm_m2": null, "spin_polarisation_of_current_percent": 100}, "structure": {"cell": {"a": 4.155, "b": 5.699, "c": 21.172}, "sites": [["K", "2a", 0, 0, 0], ["Np", "4j", 0.5, 0, 0.3162], ["Se", "4i", 0, 0, 0.2205], ["Se", "8l", 0, 0.2081, 0.4]], "relaxed_in": "r²SCAN+rVV10", "starting_structure": "a measured one from the Crystallography Open Database"}, "ground_state": {"method": "r²SCAN+rVV10", "program": "dft", "energy_above_hull_meV_per_atom": 0, "magnetic_order": "ferromagnetic", "kind_of_order_is_decided_in_this_method": false}, "notes_on_the_results": {"notes": ["The plasma frequency is 1.42 eV along a, 0.54 along b and 0.14 along c, with a root mean square of 0.88.", "The resistivity times λ is 42.3 × 10⁻¹⁶ Ω m² along a, 256 along b and 3200 along c, with a harmonic mean of 108. A product of over 999 isn't given as a value, since it is only rough, and the k-mesh's noise can make it far too low.", "The mean plasma frequency is 0.88 eV for the majority spin and 0.00 eV for the minority spin, which add in squares. In these sums the two spins have 0.35 and 0.00 states per eV and atom. With one relaxation time, the current's spin polarisation is 100%, in favour of the majority spin.", "A plasma frequency under 0.2 eV may be mostly the k-mesh's noise.", "The remaining notes are on the crystal's structure and ground state.", "The magnetic order is undecided, since an order that lay near or below parallel spins in rougher runs has no final run on this structure.", "A distortion to a lower symmetry shifts atoms by up to 0.03 Å, which is averaged out in the structure that is given."]}, "run_times": {"this_property": ["r²SCAN+rVV10 single point with band energies, 5 runs (9 atoms, 405 k-points, spin-polarised): from 2.4 min (bands at 320 k-points) to 3.2 min (bands at 676 k-points) on 16 vCPUs (AMD EPYC), summing to 14 min.", "BoltzTraP2, band interpolation and Boltzmann transport, 3 runs (9 atoms, 8 bands): from 3 s (95 irreducible k-points) to 5 s (676 irreducible k-points) on 4 vCPUs (AMD EPYC), summing to 12 s.", "Together these used 3.7 vCPU-hours."]}}